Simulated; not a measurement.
{"formula": "Na2Sr(CO3)2", "space_group": "R-3", "property": "orbital make-up of the electronic states", "method": {"name": "r²SCAN, with Löwdin's projections of the states", "program": "our DFT code", "known_error": "In our tests on 61 crystals, our DFT code and VASP agreed within 0.05 eV on a centre and 1 point on a share nine times in ten, but another choice of orbitals often changes a share by 10 to 60% of itself, and typically moves a centre by 0.1 eV, or by 0.3 for an early metal's d and 0.7 for a metal's p."}, "notes": ["Our DFT code projects the states on free atoms' orbitals, made orthogonal by Löwdin's method, and our own script averages over energy, so counts and shares are approximate.", "A shell's centre is the mean energy of the middle 80% of its filled states, over all its element's atoms, and its marks are the means around their 10% and 90% points. Its count includes its share of the bonds, so a formally empty shell has one too.", "What a shell has below the lowest energy that is counted, as in the 2s bands of N, O and F, is left out, so its count can be short.", "Energies are from the valence-band top, and states are counted down to −12 eV. A shell may have gaps between its marks, so its centre is a mean and needn't be a level. Weight in a distant band can pull a mark far out, and the centre too.", "The shares of the highest filled and the lowest empty state are means over any states that are degenerate with them. Those within 0.3 eV can differ, since a flatter band nearby can outweigh that state.", "The empty d shell of Sr is projected on for the shares, and not for the counts.", "The d shell of Sr is wide enough to take in part of the neighbours' states, so its weight in the filled states can be too high.", "The remaining notes are on the crystal's structure and ground state.", "The gap in r²SCAN is typically 20 to 30% too narrow, by our tests."], "caution": "Some of these results are doubtful; see the notes after them.", "values": {"filled_shells": {"C 2p": {"electrons_per_atom": 1.4, "centre_eV": -5.84, "lower_mark_eV": -6.3, "upper_mark_eV": -5.0}, "O 2p": {"electrons_per_atom": 4.9, "centre_eV": -2.94, "lower_mark_eV": -6.7, "upper_mark_eV": -0.5}}, "shares_within_0.3_eV_of_the_valence_band_top_percent": {"O 2p": 98, "Sr 4d": 1, "the rest": 1}, "shares_within_0.3_eV_of_the_conduction_band_bottom_percent": {"Sr 4d": 17, "O 2p": 2, "C 2p": 2, "the rest": 79}, "shares_of_the_highest_filled_state_percent": {"O 2p": 99, "the rest": 1}, "shares_of_the_lowest_empty_state_percent": {"Sr 4d": 16, "C 2p": 2, "O 2p": 1, "the rest": 81}}, "structure": {"cell": {"a": 5.106, "c": 18.775}, "sites": [["Na", "6c", 0, 0, 0.1847], ["Sr", "3a", 0, 0, 0], ["C", "6c", 0, 0, 0.4232], ["O", "18f", 0.0327, 0.2673, 0.5768]], "relaxed_in": "r²SCAN", "starting_structure": "a calculated one, made by putting other elements into a structure from the Materials Project or the Crystallography Open Database and relaxing it with the learned potential PET-OMat"}, "ground_state": {"method": "r²SCAN", "program": "our DFT code", "energy_above_hull_meV_per_atom": 37, "magnetic_order": "none"}, "notes_on_the_results": {"notes": ["The rest of the states lies in shells that aren't named, such as most elements' outer s, or in no orbital, as between the atoms. At the conduction-band bottom it is so large that the named shells are a poor description. Most metals' empty p shells aren't projected on, so their neighbours' counts and shares take in part of that weight."]}, "run_times": {"this_property": ["Our DFT code, r²SCAN single point with density of states, 2 runs (11 atoms, 6×6×6 k-mesh, 13×13×13 k-mesh for the density of states): 20 to 24 s each on 16 vCPUs (Intel Xeon).", "Of these, the runs added for the analysis of the shells (methods run: r²SCAN) used 5.3 vCPU-minutes.", "Of these, the runs added for the analysis of the band edges (methods run: r²SCAN) used 6.4 vCPU-minutes.", "A calculation may also rest on runs that weren't added for it."]}}